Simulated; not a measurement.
{"formula": "InHfF5", "space_group": "Immm", "property": "spin–orbit splittings at the band edges", "method": {"name": "r²SCAN with spin–orbit coupling", "program": "dft", "known_error": "In our tests on 11 semiconductors with no atom heavier than tellurium, r²SCAN's split-off energies were typically 5% under the measured ones (in Carrier and Wei, arXiv:cond-mat/0403409), while its gaps are usually too narrow, and its spin splittings have had only one test against measurement (Sakano et al., arXiv:1205.3005)."}, "notes": ["The bands, and so the gap, were made self-consistent with spin–orbit coupling, with no atom moved.", "The crystal has an inversion, which with time reversal keeps every level twofold, so no band's spins are split.", "Coordinates of k are in the reciprocal axes of the conventional cell.", "The remaining notes are on the crystal's structure and ground state.", "The gap of a halide in r²SCAN+rVV10 is typically 25 to 35% too narrow, by our tests."], "values": {"r²SCAN_gap_without_the_coupling_eV": 4.49, "r²SCAN_gap_with_the_coupling_eV": 4.47, "valence_top_at": "zone-boundary point k = (0.5, 0.5, 0.5)", "conduction_bottom_at": "zone-boundary point k = (0, 0.5, 0.5)", "valence_spin_splitting_meV": 0, "valence_spin_splitting_coefficient_α_eV_Å": 0, "conduction_spin_splitting_meV": 0, "conduction_spin_splitting_coefficient_α_eV_Å": 0}, "structure": {"cell": {"a": 4.187, "b": 6.394, "c": 8.571}, "sites": [["In", "2a", 0, 0, 0], ["Hf", "2c", 0.5, 0.5, 0], ["F", "2d", 0.5, 0, 0.5], ["F", "8l", 0, 0.2268, 0.345]], "relaxed_in": "r²SCAN+rVV10", "starting_structure": "a calculated one from the Alexandria database"}, "ground_state": {"method": "r²SCAN+rVV10", "program": "dft", "energy_above_hull_meV_per_atom": 176, "magnetic_order": "none"}, "notes_on_the_results": {"notes": ["Without the coupling, neither edge is a threefold level that lies clear of the other bands, so no split-off energy is given.", "The remaining notes are on the crystal's structure and ground state.", "Another structure of this formula, one built by analogy with a form of TlZrF₅, in space group P2_1/c, lies 161 meV per atom below the crystal."]}, "run_times": {"this_property": ["r²SCAN single point, 2 runs (7 atoms): 6 s (96 k-points) and 9 s (360 k-points) on 4 vCPUs (AMD EPYC).", "r²SCAN single point with band energies, 2 runs (7 atoms, 96 k-points): 6 s (bands at 11 k-points) and 9 s (bands at 103 k-points) on 4 vCPUs (AMD EPYC).", "r²SCAN+SOC single point with band energies (7 atoms, 96 k-points, with a search for the band edges over many further k-points): 9 s on 16 vCPUs (AMD EPYC).", "Together these used 4.4 vCPU-minutes."]}}